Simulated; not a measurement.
{"formula": "Ca3Rh2Pd2As4", "space_group": "P-3m1", "property": "orbital make-up of the electronic states", "method": {"name": "r²SCAN, with Löwdin's projections of the states", "program": "our DFT code", "known_error": "In our tests on 61 crystals, our DFT code and VASP agreed within 0.05 eV on a centre and 1 point on a share nine times in ten, but another choice of orbitals often changes a share by 10 to 60% of itself, and typically moves a centre by 0.1 eV, or by 0.3 for an early metal's d and 0.7 for a metal's p."}, "notes": ["Our DFT code projects the states on free atoms' orbitals, made orthogonal by Löwdin's method, and our own script averages over energy, so counts and shares are approximate.", "A shell's centre is the mean energy of the middle 80% of its filled states, over all its element's atoms, and its marks are the means around their 10% and 90% points. Its count includes its share of the bonds, so a formally empty shell has one too.", "Energies are from the Fermi level, and states are counted down to −12 eV, or −17 for As 4s and As 4p. A shell may have gaps between its marks, so its centre is a mean and needn't be a level. Weight in a distant band can pull a mark far out, and the centre too.", "Densities of states are of both spins, and are converged to about 5%, except beside narrow peaks and in dips. Those at the Fermi level are averaged over about 0.1 eV, so beside a steep edge they take in its tail.", "The rest of the states lies in shells that aren't named, such as most elements' outer s, or in no orbital, as between the atoms. Most metals' empty p shells aren't projected on, so their neighbours' counts and shares take in part of that weight.", "The empty d shell of Ca is projected on for the shares, and not for the counts.", "The d shell of Ca is wide enough to take in part of the neighbours' states, so its weight at the Fermi level can be too high."], "values": {"filled_shells": {"Rh 4d": {"electrons_per_atom": 8.4, "centre_eV": -2.63, "lower_mark_eV": -4.8, "upper_mark_eV": -0.9}, "Pd 4d": {"electrons_per_atom": 9.4, "centre_eV": -3.23, "lower_mark_eV": -4.9, "upper_mark_eV": -1.4}, "As 4s": {"electrons_per_atom": 1.7, "centre_eV": -11.42, "lower_mark_eV": -11.9, "upper_mark_eV": -7.1}, "As 4p": {"electrons_per_atom": 4.0, "centre_eV": -3.35, "lower_mark_eV": -5.2, "upper_mark_eV": -0.5}}, "states_at_the_fermi_level_per_eV_per_atom": 0.51, "mean_states_per_eV_per_atom_in_ranges_from_the_fermi_level": {"−1.5 to 0 eV": 0.69, "−0.3 to 0 eV": 0.72, "0 to 0.3 eV": 0.37, "0 to 1.5 eV": 0.34}, "shares_at_the_fermi_level_percent": {"As 4p": 37, "Rh 4d": 31, "Pd 4d": 13, "Ca 3d": 11, "As 4s": 2, "the rest": 6}, "states_at_the_fermi_level_per_eV_per_atom_of_its_element": {"Ca 3d": 0.21, "Rh 4d": 0.87, "Pd 4d": 0.36, "As 4s": 0.03, "As 4p": 0.52}}, "structure": {"cell": {"a": 4.163, "c": 15.082}, "sites": [["Ca", "1a", 0, 0, 0], ["Ca", "2c", 0, 0, 0.2736], ["Rh", "2d", "1/3", "2/3", 0.4394], ["Pd", "2d", "1/3", "2/3", 0.8605], ["As", "2d", "1/3", "2/3", 0.1387], ["As", "2d", "1/3", "2/3", 0.598]], "relaxed_in": "r²SCAN", "starting_structure": "a calculated one from the Alexandria database"}, "ground_state": {"method": "r²SCAN", "program": "our DFT code", "energy_above_hull_meV_per_atom": 36, "magnetic_order": "none"}, "notes_on_the_results": {"notes": ["Within 1.5 eV of the Fermi level the density of states, per eV and atom and averaged over about 0.1 eV, is highest (1.18) at the lower end of that range. Within 1.5 eV of the Fermi level it is lowest (0.25) at +1.05 eV."]}, "run_times": {"this_property": ["Our DFT code, r²SCAN single point with density of states, 2 runs (11 atoms, 300 k-points, 1,620-point k-mesh for the density of states): 24 to 26 s each on 16 vCPUs (AMD EPYC).", "Of these, the runs added for the analysis of the shells (methods run: r²SCAN) used 6.4 vCPU-minutes.", "Of these, the runs added for the analysis of the Fermi level (methods run: r²SCAN) used 6.9 vCPU-minutes.", "A calculation may also rest on runs that weren't added for it."]}}